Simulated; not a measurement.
{"material": "Ni(111) on Al₂SiO₅(101) (andalusite structure)", "family": "metal films on oxides and halides", "design": {"metal": "Ni(111)", "substrate": "Al2SiO5(101)"}, "interface": "Ni(111) on Al₂SiO₅(101) (andalusite structure)", "metal_structure": "fcc", "model": "A clean film on a clean face, at 0 K. It is strained to a common cell with at least six of its atoms to a layer, and never to a smaller one or a multiple of that, even where the two lattices match, so it usually meets the face at many different sites. The work of adhesion is the work to part them, or twice the metal's surface energy if that is less. The contact angle follows from it by the Young–Dupré equation.", "method": "r²SCAN+rVV10 with PAW at 450 eV, in the DFT code. The learned potential PET-MAD searched for the face's reconstruction and the film's placing, and DFT relaxed the lowest that it found, with the ceramic's lower half held and the film's outer layers rigid. There is no dipole correction. Each material's crystal and surface energy, and an insulator's band edges, were calculated once beforehand, and aren't among this design's timed runs.", "check_against_measurements": {"summary": "The work of adhesion was compared with published wetting, mostly read at second hand (Harding 1970, Ogino 1973, Li 1992, Gladkikh 2015, and others). Nearly all is of liquid drops, whose works were divided by 0.78, the median ratio of the liquids' measured tensions to the calculated surface energies. On 46 pairs, changes were 0.73 J/m² off, against 0.84 for predicting none, but changes of substrate alone were no better than predicting none, and Fe, Co and Ni on silica came out about 1 J/m² too low. So the least change is supported only for a change of metal. A single contact angle, fitted to all pairs, does better, at 0.60. Pairs that reacted in the laboratory were left out, though some are allowed here, such as Ti on MgO. The angle was not scored, and the height and the barrier are unchecked. Three pairs that were found later, on Y₂O₃ and BaTiO₃, were missed by 0.4 to 0.6 J/m², and leave those figures nearly as they are. Only 16 of the listed crystals were compared, so the rest are unchecked, as are films of Sb, Bi and compounds.", "properties": {"work of adhesion": {"bar": "missed, with an error in a change of 0.73 J/m² where at most 0.45 was allowed, and 73% of signs right where 80% were needed", "least_change_taken_as_resolved": "0.8 J/m²"}}, "failed": {"a work of adhesion's change between two substrates": "an error in a change of 0.68 J/m², against a bar of 0.45 and 0.60 for predicting no change"}}, "known_limit": "The work to part is the strained film's, while the metal's surface energy is the unstrained one. The contact angle, the cap on the work of adhesion and any interface energy therefore mix the two, and may be biased where the strain changes the film's area by over 5%, as it does in this cell. The size of that bias wasn't calculated.", "warnings": ["To fit the cell, the film is strained by over 7% in one direction, far more than a thick film would hold. The work to part is that strained film's, while the metal's surface energy, which sets the contact angle and caps the work of adhesion, is the unstrained one.", "The pair was screened for reactions by a potential with no spin, which can miss this metal's."], "work_of_adhesion_J_per_m2": 0.92, "work_to_part_J_per_m2": 0.92, "work_to_part_before_sides_relax_J_per_m2": 2.16, "work_to_part_by_PET_MAD_J_per_m2": 0.64, "given_back_as_sides_relax_J_per_m2": {"film": 0.23, "ceramic": 1.01}, "contact_angle_degrees": 129, "metal_surface_energy_J_per_m2": 2.47, "ceramic_surface_energy_mean_of_both_faces_J_per_m2": 1.45, "first_layer_above_highest_ceramic_atom_angstrom": 1.6, "first_layer_to_nearest_ceramic_atom": {"Ni–O": {"least_angstrom": 2.0, "mean_angstrom": 2.66, "film_atoms": 16, "film_atoms_near_the_least": 6, "near_means_within_angstrom": 0.35}, "Ni–Si": {"least_angstrom": 2.93, "mean_angstrom": 3.76, "film_atoms": 16, "film_atoms_near_the_least": 6, "near_means_within_angstrom": 0.35}, "Ni–Al": {"least_angstrom": 2.59, "mean_angstrom": 3.24, "film_atoms": 16, "film_atoms_near_the_least": 4, "near_means_within_angstrom": 0.35}}, "in_the_top_angstrom_of_a_cell_of_the_bare_face": "4 O, 2 Si and 2 Al", "area_angstrom2": 75.2, "film_principal_strains": [-0.0262, -0.0721], "angle_as_laid_between_film_shortest_in_plane_bond_and_face_shortest_repeat_degrees": 31.2, "k_mesh": [3, 3, 1], "electron_barrier_with_HSE06_edges_eV": 3.12, "ceramic_HSE06_gap_on_its_mesh_eV": 6.85, "barrier_range_over_the_middle_atoms_eV": 0.58, "barrier_definition": "The bulk's HSE06 conduction edge, lined up on the electrostatic potential at the slab's middle atoms, less the slab's r²SCAN+rVV10 Fermi level. The range is the span of those atoms' line-ups. That span is between single sites of a thin, relaxed slab, and isn't the mean's error. In 173 test designs the innermost atoms alone moved the mean by at most about 0.25 eV.", "bulk_HSE06_and_r2SCAN_edges_seconds_on_16_CPUs": 148, "crystals": ["Al₂SiO₅ is indexed in Pnnm, with a = 7.768 Å, b = 7.879 Å, c = 5.551 Å, as DFT relaxed it. It started from the Crystallography Open Database's entry 2101671, which PET-MAD relaxed first."], "structure_relaxed_by_PET_MAD": {"cell_angstrom": [[0.0, 7.879, 0.0], [-9.548, 0.0, 0.0], [0.0, 0.0, 27.449]], "elements": ["O", "O", "O", "O", "Si", "Si", "Al", "Al", "Al", "Al", "O", "O", "O", "O", "O", "O", "O", "O", "O", "O", "O", "O", "Al", "Al", "Al", "Al", "Si", "Si", "O", "O", "O", "O", "O", "O", "O", "O", "Si", "Si", "Al", "Al", "Al", "Al", "O", "O", "O", "O", "O", "O", "O", "O", "O", "O", "O", "O", "Al", "Al", "Al", "Al", "Si", "Si", "O", "O", "O", "O", "Ni", "Ni", "Ni", "Ni", "Ni", "Ni", "Ni", "Ni", "Ni", "Ni", "Ni", "Ni", "Ni", "Ni", "Ni", "Ni", "Ni", "Ni", "Ni", "Ni", "Ni", "Ni", "Ni", "Ni", "Ni", "Ni", "Ni", "Ni", "Ni", "Ni", "Ni", "Ni", "Ni", "Ni", "Ni", "Ni", "Ni", "Ni", "Ni", "Ni", "Ni", "Ni", "Ni", "Ni", "Ni", "Ni", "Ni", "Ni", "Ni", "Ni", "Ni", "Ni", "Ni", "Ni", "Ni", "Ni", "Ni", "Ni", "Ni", "Ni", "Ni", "Ni", "Ni", "Ni"], "positions_angstrom": [[-2.531, 2.836, 5.5], [-7.305, 1.103, 5.501], [-9.317, 2.972, 5.743], [-4.543, 0.967, 5.743], [-8.151, 2.102, 6.405], [-3.377, 1.837, 6.405], [-6.015, 0.348, 6.413], [-1.241, 3.59, 6.412], [-2.513, 6.768, 7.293], [-7.286, 5.05, 7.292], [-7.08, 3.266, 6.986], [-2.306, 0.673, 6.986], [-6.903, 6.795, 7.153], [-2.129, 5.022, 7.153], [-4.192, 6.745, 7.666], [-8.966, 5.073, 7.666], [-8.707, 1.139, 7.701], [-3.933, 2.8, 7.701], [-6.07, 1.129, 8.038], [-1.296, 2.809, 8.038], [-5.854, 4.717, 8.269], [-1.08, 7.101, 8.269], [-5.653, 2.854, 8.237], [-0.879, 1.085, 8.238], [-7.319, 0.048, 8.715], [-2.545, 3.891, 8.714], [-4.902, 5.906, 8.825], [-0.128, 5.912, 8.825], [-3.765, 5.032, 9.601], [-8.539, 6.787, 9.601], [-5.779, 6.835, 9.797], [-1.005, 4.984, 9.798], [-0.844, 1.055, 10.104], [-5.616, 2.885, 10.107], [-2.852, 2.819, 10.302], [-7.624, 1.118, 10.301], [-1.718, 1.971, 11.135], [-6.493, 1.968, 11.136], [-8.924, 7.898, 11.085], [-4.152, 3.917, 11.088], [-0.97, 5.0, 11.608], [-5.742, 6.816, 11.607], [-0.808, 3.143, 11.79], [-5.579, 0.796, 11.789], [-5.405, 5.036, 11.812], [-0.632, 6.778, 11.802], [-7.51, 6.855, 12.031], [-2.741, 4.958, 12.036], [-2.376, 1.058, 12.357], [-7.148, 2.879, 12.36], [-9.236, 1.067, 12.584], [-4.459, 2.871, 12.596], [-9.043, 4.702, 12.749], [-4.275, 7.114, 12.753], [-8.922, 2.817, 12.946], [-4.149, 1.119, 12.945], [-0.946, 7.828, 13.288], [-5.718, 3.99, 13.303], [-3.346, 5.875, 13.232], [-8.113, 5.937, 13.228], [-6.853, 5.271, 13.999], [-2.084, 6.56, 13.98], [-9.0, 6.892, 14.217], [-4.229, 4.927, 14.237], [-10.545, 8.006, 16.006], [-9.355, 5.942, 15.927], [-12.947, 7.954, 15.871], [-11.698, 5.991, 15.883], [-10.532, 11.832, 15.848], [-9.372, 9.917, 15.433], [-15.321, 7.926, 15.802], [-14.132, 5.938, 15.912], [-12.93, 11.836, 15.788], [-11.74, 9.892, 15.673], [-17.727, 7.927, 15.723], [-16.474, 5.883, 15.877], [-15.332, 11.736, 16.035], [-14.13, 9.851, 15.476], [-17.727, 11.78, 15.936], [-16.518, 9.87, 15.586], [-10.552, 9.32, 17.898], [-9.343, 7.334, 17.95], [-12.944, 9.301, 17.828], [-11.752, 7.332, 17.944], [-10.544, 5.345, 17.922], [-9.366, 11.248, 17.908], [-15.326, 9.307, 17.78], [-14.143, 7.32, 17.89], [-12.924, 5.351, 17.914], [-11.758, 11.26, 17.829], [-17.718, 9.295, 17.695], [-16.519, 7.326, 17.848], [-15.325, 5.34, 17.953], [-14.109, 11.248, 17.933], [-17.708, 5.342, 17.927], [-16.532, 11.234, 17.965], [-10.549, 10.658, 19.948], [-9.356, 8.688, 19.948], [-12.936, 10.658, 19.948], [-11.743, 8.688, 19.948], [-10.549, 6.718, 19.948], [-9.356, 4.748, 19.948], [-15.323, 10.658, 19.948], [-14.13, 8.688, 19.948], [-12.936, 6.718, 19.948], [-11.743, 4.748, 19.948], [-17.71, 10.658, 19.948], [-16.517, 8.688, 19.948], [-15.323, 6.718, 19.948], [-14.13, 4.748, 19.948], [-17.71, 6.718, 19.948], [-16.517, 4.748, 19.948], [-10.549, 8.031, 21.949], [-9.356, 6.062, 21.949], [-12.936, 8.031, 21.949], [-11.743, 6.062, 21.949], [-10.549, 11.971, 21.949], [-9.356, 10.001, 21.949], [-15.323, 8.031, 21.949], [-14.13, 6.062, 21.949], [-12.936, 11.971, 21.949], [-11.743, 10.001, 21.949], [-17.71, 8.031, 21.949], [-16.517, 6.062, 21.949], [-15.323, 11.971, 21.949], [-14.13, 10.001, 21.949], [-17.71, 11.971, 21.949], [-16.517, 10.001, 21.949]]}, "structure_relaxed_by_DFT": {"cell_angstrom": [[0.0, 7.879, 0.0], [-9.548, 0.0, 0.0], [0.0, 0.0, 27.449]], "elements": ["O", "O", "O", "O", "Si", "Si", "Al", "Al", "Al", "Al", "O", "O", "O", "O", "O", "O", "O", "O", "O", "O", "O", "O", "Al", "Al", "Al", "Al", "Si", "Si", "O", "O", "O", "O", "O", "O", "O", "O", "Si", "Si", "Al", "Al", "Al", "Al", "O", "O", "O", "O", "O", "O", "O", "O", "O", "O", "O", "O", "Al", "Al", "Al", "Al", "Si", "Si", "O", "O", "O", "O", "Ni", "Ni", "Ni", "Ni", "Ni", "Ni", "Ni", "Ni", "Ni", "Ni", "Ni", "Ni", "Ni", "Ni", "Ni", "Ni", "Ni", "Ni", "Ni", "Ni", "Ni", "Ni", "Ni", "Ni", "Ni", "Ni", "Ni", "Ni", "Ni", "Ni", "Ni", "Ni", "Ni", "Ni", "Ni", "Ni", "Ni", "Ni", "Ni", "Ni", "Ni", "Ni", "Ni", "Ni", "Ni", "Ni", "Ni", "Ni", "Ni", "Ni", "Ni", "Ni", "Ni", "Ni", "Ni", "Ni", "Ni", "Ni", "Ni", "Ni", "Ni", "Ni", "Ni", "Ni"], "positions_angstrom": [[-2.531, 2.836, 5.5], [-7.305, 1.103, 5.501], [-9.317, 2.972, 5.743], [-4.543, 0.967, 5.743], [-8.151, 2.102, 6.405], [-3.377, 1.837, 6.405], [-6.015, 0.348, 6.413], [-1.241, 3.59, 6.412], [-2.513, 6.768, 7.293], [-7.286, 5.05, 7.292], [-7.08, 3.266, 6.986], [-2.306, 0.673, 6.986], [-6.903, 6.795, 7.153], [-2.129, 5.022, 7.153], [-4.192, 6.745, 7.666], [-8.966, 5.073, 7.666], [-8.707, 1.139, 7.701], [-3.933, 2.8, 7.701], [-6.07, 1.129, 8.038], [-1.296, 2.809, 8.038], [-5.854, 4.717, 8.269], [-1.08, 7.101, 8.269], [-5.653, 2.854, 8.237], [-0.879, 1.085, 8.238], [-7.319, 0.048, 8.715], [-2.545, 3.891, 8.714], [-4.902, 5.906, 8.825], [-0.128, 5.912, 8.825], [-3.765, 5.032, 9.601], [-8.539, 6.787, 9.601], [-5.779, 6.835, 9.797], [-1.005, 4.984, 9.798], [-0.857, 1.052, 10.086], [-5.627, 2.887, 10.087], [-2.865, 2.817, 10.283], [-7.637, 1.121, 10.281], [-1.735, 1.965, 11.121], [-6.507, 1.972, 11.119], [-8.929, 7.896, 11.076], [-4.156, 3.92, 11.083], [-0.979, 4.992, 11.603], [-5.751, 6.822, 11.605], [-0.824, 3.137, 11.772], [-5.592, 0.801, 11.769], [-5.412, 5.046, 11.785], [-0.643, 6.768, 11.771], [-7.52, 6.859, 12.015], [-2.748, 4.958, 12.024], [-2.399, 1.048, 12.33], [-7.171, 2.887, 12.327], [-9.259, 1.059, 12.552], [-4.478, 2.877, 12.564], [-9.056, 4.696, 12.718], [-4.292, 7.118, 12.734], [-8.942, 2.806, 12.932], [-4.172, 1.13, 12.935], [-0.959, 7.801, 13.24], [-5.727, 4.012, 13.265], [-3.363, 5.879, 13.211], [-8.131, 5.932, 13.199], [-6.877, 5.261, 13.971], [-2.11, 6.574, 13.967], [-9.035, 6.874, 14.182], [-4.252, 4.935, 14.209], [-10.53, 8.016, 16.027], [-9.349, 5.941, 15.924], [-12.955, 7.949, 15.918], [-11.688, 5.995, 15.885], [-10.534, 11.824, 15.904], [-9.379, 9.922, 15.363], [-15.326, 7.92, 15.856], [-14.138, 5.929, 15.924], [-12.942, 11.837, 15.8], [-11.75, 9.892, 15.712], [-17.724, 7.913, 15.707], [-16.478, 5.864, 15.875], [-15.327, 11.718, 16.073], [-14.133, 9.834, 15.412], [-17.732, 11.762, 15.99], [-16.526, 9.864, 15.547], [-10.54, 9.326, 17.926], [-9.336, 7.348, 17.962], [-12.941, 9.313, 17.859], [-11.742, 7.343, 17.963], [-10.541, 5.361, 17.91], [-9.358, 11.264, 17.974], [-15.326, 9.328, 17.803], [-14.136, 7.335, 17.917], [-12.923, 5.362, 17.925], [-11.754, 11.269, 17.868], [-17.712, 9.321, 17.666], [-16.517, 7.346, 17.863], [-15.321, 5.356, 17.962], [-14.106, 11.262, 17.974], [-17.702, 5.359, 17.942], [-16.524, 11.256, 18.015], [-10.544, 10.658, 19.982], [-9.351, 8.688, 19.982], [-12.931, 10.658, 19.982], [-11.738, 8.688, 19.982], [-10.544, 6.718, 19.982], [-9.351, 4.748, 19.982], [-15.318, 10.658, 19.982], [-14.124, 8.688, 19.982], [-12.931, 6.718, 19.982], [-11.738, 4.748, 19.982], [-17.705, 10.658, 19.982], [-16.511, 8.688, 19.982], [-15.318, 6.718, 19.982], [-14.124, 4.748, 19.982], [-17.705, 6.718, 19.982], [-16.511, 4.748, 19.982], [-10.544, 8.031, 21.984], [-9.351, 6.061, 21.984], [-12.931, 8.031, 21.984], [-11.738, 6.061, 21.984], [-10.544, 11.971, 21.984], [-9.351, 10.001, 21.984], [-15.318, 8.031, 21.984], [-14.125, 6.061, 21.984], [-12.931, 11.971, 21.984], [-11.738, 10.001, 21.984], [-17.705, 8.031, 21.984], [-16.512, 6.061, 21.984], [-15.318, 11.971, 21.984], [-14.125, 10.001, 21.984], [-17.705, 11.971, 21.984], [-16.512, 10.001, 21.984]]}, "run_times": ["search of a film's placings with PET-MAD (128 atoms): 186 s on 16 vCPUs (Intel Xeon).", "r²SCAN+rVV10 relaxation of a slab (128 atoms): 241 s on 60 vCPUs (AMD EPYC).", "r²SCAN+rVV10 relaxation of a slab, 4 runs (64 atoms): 55 to 1,324 s each on 16 vCPUs (AMD EPYC, Intel Xeon).", "r²SCAN+rVV10 levels of a slab (128 atoms): 96 s on 60 vCPUs (AMD EPYC)."]}